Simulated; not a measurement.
{"material": "amorphous SiO₂/largely crystalline HfO₂ with an oxide layer of 75% Al and 25% Po", "family": "dipole layers between amorphous silica and largely crystalline hafnia", "design": {"dopant": "Po", "codopant": "Al", "share": 75}, "added_cations_1e14_per_cm2": {"Al": 5.44, "Po": 1.81}, "method": "Learned potentials made this structure. NEP89 quenched the two films, and PET-MAD relaxed them, and then, with every mass set to 25 u, melted the middle of the stack at 5000 K, held it at 3200 K for 4.5 ps, cooled it to 1400 K in 9 ps and then to 100 K, and relaxed it. r²SCAN at 500 eV (PAW, Γ point, dipole correction) then relaxed it for up to 12 steps, towards 0.12 eV/Å. Atoms tagged 0 stayed where the potentials put them, and those tagged 2 moved as one body. The undoped stacks' and crystalline oxides' values were calculated beforehand in the DFT code, with the same PAW files. A threshold shift is the vacuum step of a blank, which is the same stack with a layer of HfO₂, less this stack's.", "check_against_measurements": "This method missed its check: for six elements, differences between mean shifts were 0.32 V off, where 0.25 was allowed and predicting no change gives 0.44. That supports a large change's direction, and not its size. The other quantities are unchecked. Measured with Al alone, in other stacks: +40 mV for each 10¹⁴/cm² (Suarez-Segovia et al., IEEE Electron Device Letters), and +0.12 V for 0.56 nm of its oxide (Zheng et al., IEEE Transactions on Electron Devices, 2022). No measured shift was compared for Po.", "limits": "There is no silicon channel, gate metal or fixed charge, and the layer was put at the interface by hand. The potentials have no explicit long-range electrostatics. PET-MAD's energies favour large dipoles more than r²SCAN's do, so it probably exaggerates differences between layers. The slab's free faces can set its gap. The melt's height is fixed by an assumed volume for each oxide, which the added thickness mostly repeats.", "note": "This is one small glass. Its step scatters from glass to glass by 0.6 to 1.2 V, depending on the layer, so only the mean of many is a prediction. A state's shares are as the DFT code divides it among the atoms, and another division would give other shares.", "zero_of_the_shifts": "The blank only adds HfO₂ to HfO₂, which should shift nothing, yet its vacuum step lies 0.26 ± 0.05 V from that of the stack with no layer, for an unknown cause. So the zero of these shifts is unsure by about that much, and those from the blank were mostly more negative than the measured ones.", "threshold_shift_of_all_cells_V": {"mean": -0.368, "standard_error": 0.079, "cells": 126, "mean_from_the_stack_with_no_layer": -0.106}, "r2SCAN": {"vacuum_step_hafnia_less_silica_eV": -1.987, "slab_gap_eV": 3.955, "highest_filled_state_shares": {"O": 0.95, "Si": 0.01, "Hf": 0.03, "Al": 0.01, "Po": 0.0}, "lowest_empty_state_shares": {"O": 0.48, "Si": 0.04, "Hf": 0.03, "Al": 0.01, "Po": 0.44}, "threshold_shift_V": 0.307, "largest_force_left_eV_per_angstrom": 0.076, "dopants": {"Al": {"effective_coordination_number": 4.27, "oxygen_bond_angstrom": 1.798, "share_of_its_oxygens_on_Si": 0.48, "share_of_its_oxygens_on_Hf": 0.48}, "Po": {"effective_coordination_number": 3.25, "oxygen_bond_angstrom": 2.036, "share_of_its_oxygens_on_Si": 0.57, "share_of_its_oxygens_on_Hf": 0.29}}, "Si_O_Si_bridges": 39, "oxygens_on_one_Si": 18, "O_O_bonds": 0}, "structure_from_the_learned_potentials": {"cell_angstrom": [10.5, 10.5, 29.0], "elements": "O O Si O O Si O Si Si O O O Si O O O O O O O O O O Si O O O O O Si Si O Si Si O O O O Si O O O O Si Si O Si Si Si O O Si Si O Si O O O Si O O O Si O Si O O Si O O O Si O O Hf O O O Hf O Hf O O O O O O Hf O O Hf O O O O O Hf O Hf O Hf O Hf O Hf Hf O Hf Hf Hf O Hf O O Hf O O Hf O Hf O Hf O O O O O O O O Hf Hf O Hf O O O O Hf O Hf O O O O Al O O O O Al O O Po O Al Po O Al O O Al O O Al", "tags": "101110010000011110111100011001100101111000100010100000101101001000011010121221211211122112111121122211222212222121212122112212211112111222211212111111111111111111111", "positions_angstrom": [[7.713, 6.735, 16.311], [4.267, 9.809, 8.867], [2.434, 2.798, 10.546], [4.199, 4.447, 16.272], [1.008, 2.742, 11.346], [1.011, 0.326, 6.82], [6.202, 9.382, 6.947], [7.618, 0.162, 12.216], [4.406, 6.244, 7.288], [1.91, 1.123, 5.718], [3.037, 5.492, 7.679], [6.726, 3.792, 5.259], [10.164, 8.204, 6.707], [1.083, 6.469, 10.133], [6.324, 10.245, 13.128], [10.435, 2.768, 13.596], [8.881, 3.456, 11.5], [7.624, 4.59, 7.677], [2.35, 9.381, 10.686], [6.736, 6.97, 11.254], [3.704, 3.307, 11.37], [2.793, 1.325, 9.985], [8.337, 10.475, 7.937], [10.288, 6.881, 9.248], [7.386, 8.302, 8.986], [2.011, 3.882, 9.412], [7.923, 9.39, 11.261], [5.408, 3.419, 7.541], [9.9, 5.67, 8.243], [1.962, 9.139, 12.281], [8.563, 7.632, 15.179], [10.489, 1.35, 7.525], [3.357, 1.663, 6.245], [1.263, 6.28, 11.762], [8.288, 2.269, 6.605], [0.116, 5.181, 12.276], [2.66, 5.698, 12.255], [3.569, 3.353, 14.032], [7.777, 7.98, 10.509], [9.252, 4.658, 5.755], [2.946, 2.609, 7.526], [0.332, 9.541, 6.094], [3.356, 8.822, 13.14], [2.288, 4.052, 7.854], [7.985, 3.82, 6.287], [8.599, 2.178, 9.241], [7.815, 2.696, 10.528], [4.647, 9.438, 7.326], [2.798, 10.314, 9.432], [0.233, 6.815, 6.072], [1.908, 10.267, 8.044], [6.268, 4.406, 8.53], [8.918, 1.454, 7.844], [4.84, 5.424, 5.923], [3.21, 3.279, 15.588], [10.433, 8.205, 8.321], [1.043, 7.787, 12.356], [6.67, 3.793, 10.005], [7.622, 9.087, 7.6], [9.162, 7.142, 10.392], [4.16, 0.255, 6.473], [5.475, 5.844, 8.497], [10.402, 3.562, 12.197], [4.175, 7.852, 7.079], [10.364, 5.351, 6.71], [8.543, 8.26, 6.548], [1.026, 4.237, 6.853], [3.578, 8.361, 14.721], [5.313, 5.35, 13.126], [4.233, 2.712, 5.329], [7.122, 1.468, 11.311], [5.255, 3.833, 5.944], [2.662, 7.897, 20.092], [6.615, 0.786, 23.681], [6.782, 2.38, 19.691], [6.618, 4.285, 23.691], [1.364, 0.784, 23.681], [7.921, 0.603, 19.642], [2.66, 9.526, 23.312], [0.088, 0.776, 19.991], [6.97, 6.332, 19.477], [9.385, 2.533, 21.922], [5.339, 0.86, 20.067], [1.686, 3.526, 15.959], [8.568, 0.999, 17.08], [9.057, 7.785, 23.733], [6.663, 6.032, 21.729], [4.628, 4.364, 18.28], [5.766, 4.296, 20.0], [6.66, 9.535, 21.724], [1.376, 6.158, 19.615], [0.717, 4.25, 19.984], [0.074, 0.938, 15.372], [5.422, 7.803, 20.151], [6.664, 2.542, 21.727], [0.146, 7.769, 20.081], [9.364, 5.594, 17.084], [1.412, 6.03, 21.729], [2.662, 2.529, 23.315], [6.616, 7.786, 23.682], [6.603, 9.576, 19.626], [7.754, 8.097, 19.134], [7.912, 9.532, 23.307], [4.132, 9.528, 21.922], [10.498, 0.783, 22.207], [7.912, 2.531, 23.311], [3.205, 5.725, 18.82], [7.912, 6.032, 23.314], [2.661, 6.027, 23.317], [10.497, 7.782, 22.208], [3.805, 7.779, 23.739], [4.168, 0.944, 18.048], [3.81, 4.278, 23.741], [8.363, 2.912, 18.713], [5.246, 7.78, 22.211], [2.329, 8.52, 17.782], [4.134, 6.03, 21.928], [7.434, 2.822, 16.456], [1.364, 7.779, 23.684], [0.001, 4.283, 22.212], [3.323, 2.875, 18.783], [3.994, 7.751, 18.616], [9.057, 0.78, 23.732], [9.384, 9.534, 21.916], [5.057, 9.574, 18.202], [3.805, 0.774, 23.735], [1.414, 2.539, 21.728], [0.364, 2.115, 17.919], [0.653, 6.352, 17.688], [4.317, 9.745, 15.362], [5.896, 5.724, 15.771], [5.251, 4.282, 22.215], [2.12, 8.026, 15.292], [1.51, 2.382, 19.534], [2.556, 0.49, 19.168], [4.137, 2.532, 21.928], [1.41, 9.53, 21.725], [9.06, 4.28, 23.735], [5.246, 0.78, 22.209], [6.385, 1.578, 15.292], [1.246, 9.352, 19.376], [1.368, 4.282, 23.69], [10.038, 7.056, 15.628], [9.385, 6.032, 21.925], [4.654, 7.2, 15.146], [0.26, 2.567, 16.154], [8.591, 9.204, 15.325], [9.368, 3.721, 16.287], [6.614, 4.46, 17.327], [8.675, 5.608, 18.892], [10.496, 0.97, 13.57], [5.475, 6.417, 17.958], [7.057, 4.368, 14.861], [4.914, 0.805, 14.169], [8.92, 0.548, 13.02], [3.8, 4.466, 12.659], [7.254, 5.523, 12.654], [7.846, 7.157, 13.79], [9.309, 1.382, 18.693], [0.054, 9.325, 17.434], [5.756, 2.265, 17.93], [9.553, 10.278, 16.289], [1.23, 10.434, 12.896], [3.66, 1.786, 16.204], [0.999, 7.892, 16.621]]}, "structure_after_r2SCAN": {"cell_angstrom": [10.5, 10.5, 29.0], "elements": "O O Si O O Si O Si Si O O O Si O O O O O O O O O O Si O O O O O Si Si O Si Si O O O O Si O O O O Si Si O Si Si Si O O Si Si O Si O O O Si O O O Si O Si O O Si O O O Si O O Hf O O O Hf O Hf O O O O O O Hf O O Hf O O O O O Hf O Hf O Hf O Hf O Hf Hf O Hf Hf Hf O Hf O O Hf O O Hf O Hf O Hf O O O O O O O O Hf Hf O Hf O O O O Hf O Hf O O O O Al O O O O Al O O Po O Al Po O Al O O Al O O Al", "tags": "101110010000011110111100011001100101111000100010100000101101001000011010121221211211122112111121122211222212222121212122112212211112111222211212111111111111111111111", "positions_angstrom": [[7.48, 6.907, 16.158], [4.267, 9.809, 8.867], [2.406, 2.831, 10.533], [3.967, 4.614, 16.052], [1.032, 2.819, 11.433], [1.011, 0.326, 6.82], [6.202, 9.382, 6.947], [7.488, 0.189, 12.171], [4.406, 6.244, 7.288], [1.91, 1.123, 5.718], [3.037, 5.492, 7.679], [6.726, 3.792, 5.259], [10.164, 8.204, 6.707], [1.082, 6.472, 10.124], [6.163, 10.337, 13.056], [10.321, 2.851, 13.613], [8.865, 3.464, 11.483], [7.624, 4.59, 7.677], [2.244, 9.395, 10.605], [6.686, 6.934, 11.149], [3.707, 3.422, 11.255], [2.776, 1.338, 10.02], [8.337, 10.475, 7.937], [10.288, 6.881, 9.248], [7.386, 8.302, 8.986], [1.911, 3.856, 9.386], [7.83, 9.377, 11.286], [5.408, 3.419, 7.541], [9.9, 5.67, 8.243], [1.823, 9.219, 12.182], [8.313, 7.805, 15.026], [10.489, 1.35, 7.525], [3.357, 1.663, 6.245], [1.176, 6.353, 11.758], [8.288, 2.269, 6.605], [0.029, 5.254, 12.274], [2.567, 5.798, 12.275], [3.406, 3.407, 13.86], [7.752, 7.975, 10.502], [9.252, 4.658, 5.755], [2.946, 2.609, 7.526], [0.332, 9.541, 6.094], [3.233, 8.974, 13.008], [2.288, 4.052, 7.854], [7.985, 3.82, 6.287], [8.599, 2.178, 9.241], [7.8, 2.706, 10.507], [4.647, 9.438, 7.326], [2.794, 10.337, 9.411], [0.233, 6.815, 6.072], [1.908, 10.267, 8.044], [6.268, 4.406, 8.53], [8.918, 1.454, 7.844], [4.84, 5.424, 5.923], [2.989, 3.42, 15.405], [10.433, 8.205, 8.321], [0.911, 7.867, 12.302], [6.676, 3.827, 10.011], [7.622, 9.087, 7.6], [9.162, 7.163, 10.4], [4.16, 0.255, 6.473], [5.475, 5.844, 8.497], [10.361, 3.636, 12.197], [4.175, 7.852, 7.079], [10.364, 5.351, 6.71], [8.543, 8.26, 6.548], [1.026, 4.237, 6.853], [3.376, 8.553, 14.599], [5.201, 5.472, 13.058], [4.233, 2.712, 5.329], [7.039, 1.497, 11.247], [5.255, 3.833, 5.944], [2.372, 8.135, 19.881], [6.298, 1.026, 23.453], [6.483, 2.611, 19.466], [6.302, 4.525, 23.462], [1.047, 1.024, 23.453], [7.613, 0.836, 19.39], [2.343, 9.766, 23.084], [-0.234, 1.021, 19.762], [6.683, 6.547, 19.227], [9.069, 2.773, 21.694], [5.032, 1.099, 19.85], [1.466, 3.716, 15.741], [8.299, 1.214, 16.845], [8.74, 8.025, 23.505], [6.347, 6.272, 21.501], [4.322, 4.595, 18.074], [5.471, 4.533, 19.777], [6.343, 9.775, 21.496], [1.094, 6.393, 19.41], [0.416, 4.49, 19.756], [-0.092, 1.025, 15.265], [5.13, 8.022, 19.924], [6.348, 2.782, 21.499], [-0.15, 7.998, 19.857], [9.138, 5.776, 16.905], [1.095, 6.27, 21.501], [2.345, 2.769, 23.087], [6.299, 8.027, 23.454], [6.312, 9.797, 19.4], [7.446, 8.321, 18.894], [7.595, 9.772, 23.079], [3.815, 9.768, 21.694], [10.181, 1.023, 21.979], [7.596, 2.771, 23.083], [2.922, 5.962, 18.614], [7.596, 6.272, 23.086], [2.344, 6.267, 23.088], [10.18, 8.022, 21.98], [3.489, 8.019, 23.511], [3.872, 1.158, 17.887], [3.493, 4.518, 23.513], [8.068, 3.137, 18.478], [4.93, 8.02, 21.983], [2.052, 8.77, 17.572], [3.818, 6.27, 21.7], [7.171, 3.035, 16.282], [1.047, 8.019, 23.456], [-0.316, 4.523, 21.984], [3.026, 3.11, 18.581], [3.704, 7.975, 18.404], [8.74, 1.02, 23.504], [9.067, 9.774, 21.688], [4.766, 9.8, 18.005], [3.488, 1.014, 23.506], [1.098, 2.779, 21.5], [0.081, 2.358, 17.678], [0.413, 6.554, 17.476], [4.11, 9.932, 15.224], [5.665, 5.911, 15.578], [4.934, 4.522, 21.987], [1.895, 8.227, 15.115], [1.201, 2.623, 19.296], [2.242, 0.73, 18.984], [3.82, 2.772, 21.7], [1.094, 9.77, 21.497], [8.743, 4.521, 23.507], [4.929, 1.02, 21.981], [6.123, 1.805, 15.081], [0.947, 9.587, 19.164], [1.051, 4.522, 23.461], [9.802, 7.268, 15.446], [9.068, 6.272, 21.697], [4.43, 7.388, 15.007], [0.018, 2.762, 15.853], [8.284, 9.376, 15.17], [9.135, 3.922, 16.074], [6.337, 4.687, 17.155], [8.412, 5.833, 18.697], [10.37, 1.03, 13.482], [5.178, 6.641, 17.716], [6.892, 4.529, 14.718], [4.726, 0.93, 13.987], [8.791, 0.63, 12.952], [3.722, 4.569, 12.561], [7.14, 5.551, 12.588], [7.643, 7.227, 13.654], [9.022, 1.619, 18.458], [-0.251, 9.492, 17.261], [5.466, 2.488, 17.719], [9.268, 10.449, 16.118], [1.09, 10.523, 12.771], [3.394, 1.943, 16.036], [0.744, 8.103, 16.431]]}, "run_times": ["melt and quench of 2 cells with the learned potential PET-MAD, 64 runs (165 atoms): 3,810 to 7,407 s each on 4 vCPUs (AMD EPYC).", "r²SCAN relaxation, 127 runs (165 atoms): 298 to 1,766 s each on 16 vCPUs (AMD EPYC, Intel Xeon).", "HSE06 single point, 4 runs (165 atoms): 636 to 881 s each on 16 vCPUs (AMD EPYC, Intel Xeon)."]}